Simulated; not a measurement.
{"formula": "HfTi3Pd2", "space_group": "P4mm", "property": "Bader charges", "method": {"name": "r²SCAN, with Bader's analysis of an all-electron density by linearised augmented plane waves (LAPW), on the structure that was relaxed by PAW", "program": "The DFT code, after a first analysis in the DFT code", "known_error": "LAPW is used since a first analysis by PAW showed a very flat density between the atoms. There a small change of the density can create, remove or multiply the electrons outside the atoms, and the DFT code warns that even a small error or strain can change an atom's charge by over 1 e. We give no figure for LAPW's own error, and these values are for one functional, one volume and one k-mesh, and for its default basis. A larger basis can still change or remove a faint maximum."}, "notes": ["Sites are numbered by element in the order of the structure's list, and are given only where an element's atoms differ by 0.05 e or more.", "A Bader charge is not an oxidation state: in a salt it's usually smaller, and in an alloy it also counts how the atoms share the space.", "Our own script averages the atoms' charges, and gives any maximum of the density on a bond between two like atoms of a non-metal or metalloid to those atoms.", "Electrons between the atoms, as in an electride, count as an atom's unless the density has a maximum there.", "The values leave out spin–orbit coupling."], "structure": {"cell": {"a": 3.134, "c": 10.247}, "sites": [["Hf", "1a", 0, 0, 0], ["Ti", "1a", 0, 0, 0.3346], ["Ti", "1b", 0.5, 0.5, 0.4994], ["Ti", "1b", 0.5, 0.5, 0.8144], ["Pd", "1a", 0, 0, 0.6562], ["Pd", "1b", 0.5, 0.5, 0.1803]], "relaxed_in": "r²SCAN", "starting_structure": "a calculated one from the Open Quantum Materials Database"}, "values": {"mean_charges_e": {"Hf": 0.46, "Ti": 0.9, "Pd": -1.48}, "charges_of_unlike_sites_e": {"Ti1": 0.86, "Ti2": 0.85, "Ti3": 0.98, "Pd1": -1.51, "Pd2": -1.45}, "mean_basin_volumes_Å3": {"Hf": 18.6, "Ti": 12.5, "Pd": 21.8}, "electrons_outside_the_atoms_per_formula_unit": 0.2}, "ground_state": {"method": "r²SCAN", "program": "dft", "energy_above_hull_meV_per_atom": 13, "magnetic_order": "none"}, "notes_on_the_results": {"notes": ["The density has maxima away from the nuclei, whose 0.20 electrons per formula unit belong to no atom.", "Those maxima are faint: on the way to a nearby nucleus the density falls by at most 0.39%. The charges of a formula unit's atoms add up to the electrons outside the atoms, and so depend on them too.", "No other run in this record confirms LAPW's figures."]}, "run_times": {"this_property": ["r²SCAN single point with Bader charges (6 atoms, 864 k-points): 35 s on 4 vCPUs (AMD EPYC).", "r²SCAN all-electron LAPW single point with Bader charges (6 atoms, 864 k-points): 2.4 min on 4 vCPUs (Intel Xeon).", "Together these used 12 vCPU-minutes."]}}